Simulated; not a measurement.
{"formula": "RbFeVSe3", "space_group": "P2_1/m", "property": "Bader charges", "method": {"name": "r²SCAN, with Bader's analysis of the density", "program": "our DFT code", "known_error": "In our tests on over 100 crystals, our DFT code's and VASP's mean charges of an element differed by 0.01 e in the median, and by about 0.3 e at most, in perchlorates, where our DFT code's match a calculation with all the electrons."}, "notes": ["Sites are numbered by element in the order of the structure's list, and are given only where an element's atoms differ by 0.05 e or more.", "A Bader charge is not an oxidation state: in a salt it's usually smaller, and in an alloy it also counts how the atoms share the space.", "Our own script averages the atoms' charges, and gives any maximum of the density on a bond between two like atoms of a non-metal or metalloid to those atoms.", "Electrons between the atoms, as in an electride, count as an atom's unless the density has a maximum there.", "The remaining notes are on the crystal's structure and ground state.", "Without a U, r²SCAN can turn an insulating sulfide or selenide with moments into a metal, as r²SCAN did GaV₄S₈ in our tests, though most such metals had no gap in HSE06 either.", "r²SCAN can give a metal moments that are too large, or that the real one lacks, and can choose the wrong order."], "structure": {"cell": {"a": 8.931, "b": 3.75, "c": 10.118, "beta": 118.48}, "sites": [["Rb", "2e", 0.015, 0.25, 0.2486], ["Fe", "2e", 0.5177, 0.25, 0.5993], ["V", "2e", 0.4757, 0.25, 0.155], ["Se", "2e", 0.3386, 0.25, 0.8662], ["Se", "2e", 0.6786, 0.25, 0.4485], ["Se", "2e", 0.7312, 0.25, 0.8561]], "relaxed_in": "r²SCAN", "starting_structure": "a calculated one from the Alexandria database"}, "values": {"mean_charges_e": {"Rb": 0.81, "Fe": 0.78, "V": 1.4, "Se": -1.0}, "charges_of_unlike_sites_e": {"Se1": -0.98, "Se2": -0.98, "Se3": -1.03}, "mean_basin_volumes_Å3": {"Rb": 27.7, "Fe": 12.7, "V": 10.8, "Se": 31.8}}, "ground_state": {"method": "r²SCAN", "program": "our DFT code", "energy_above_hull_meV_per_atom": 31, "magnetic_order": "ferrimagnetic"}, "run_times": {"this_property": ["Our DFT code, r²SCAN single point with Bader charges (12 atoms, 280 k-points, spin-polarised): 86 s on 16 vCPUs (Intel Xeon)."]}}